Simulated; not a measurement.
{"formula": "FeNi6Pd2", "space_group": "C2/m", "property": "orbital make-up of the electronic states", "method": {"name": "r²SCAN, with Löwdin's projections of the states", "program": "our DFT code", "known_error": "In our tests on 61 crystals, our DFT code and VASP agreed within 0.05 eV on a centre and 1 point on a share nine times in ten, but another choice of orbitals often changes a share by 10 to 60% of itself, and typically moves a centre by 0.1 eV, or by 0.3 for an early metal's d and 0.7 for a metal's p."}, "notes": ["Our DFT code projects the states on free atoms' orbitals, made orthogonal by Löwdin's method, and our own script averages over energy, so counts and shares are approximate.", "A shell's centre is the mean energy of the middle 80% of its filled states, over all its element's atoms, and its marks are the means around their 10% and 90% points. Its count includes its share of the bonds, so a formally empty shell has one too.", "Energies are from the Fermi level, and states are counted down to −12 eV. A shell may have gaps between its marks, so its centre is a mean and needn't be a level. Weight in a distant band can pull a mark far out, and the centre too.", "Densities of states are of both spins, and are converged to about 5%, except beside narrow peaks and in dips. Those at the Fermi level are averaged over about 0.1 eV, so beside a steep edge they take in its tail.", "The rest of the states lies in shells that aren't named, such as most elements' outer s, or in no orbital, as between the atoms. Most metals' empty p shells aren't projected on, so their neighbours' counts and shares take in part of that weight.", "The remaining notes are on the crystal's structure and ground state.", "r²SCAN puts the magnetic metals Cr, Fe and Co too low in energy beside many of their compounds, so one that has been made can seem unstable, most of all where that element is among its competing phases.", "r²SCAN can give a metal moments that are too large, or that the real one lacks, and can choose the wrong order."], "values": {"filled_shells": {"Fe 3d": {"electrons_per_atom": 6.5, "centre_eV": -3.65, "lower_mark_eV": -5.5, "upper_mark_eV": -1.2}, "Ni 3d": {"electrons_per_atom": 8.8, "centre_eV": -2.16, "lower_mark_eV": -4.2, "upper_mark_eV": -0.7}, "Pd 4d": {"electrons_per_atom": 9.3, "centre_eV": -3.7, "lower_mark_eV": -5.5, "upper_mark_eV": -1.3}}, "states_at_the_fermi_level_per_eV_per_atom": 0.77, "mean_states_per_eV_per_atom_in_ranges_from_the_fermi_level": {"−1.5 to 0 eV": 1.68, "−0.3 to 0 eV": 0.88, "0 to 0.3 eV": 0.88, "0 to 1.5 eV": 0.76}, "shares_at_the_fermi_level_percent": {"Ni 3d": 73, "Pd 4d": 9, "Fe 3d": 5, "the rest": 12}, "states_at_the_fermi_level_per_eV_per_atom_of_its_element": {"Fe 3d": 0.35, "Ni 3d": 0.84, "Pd 4d": 0.32}}, "structure": {"cell": {"a": 10.858, "b": 3.58, "c": 5.737, "beta": 108.4}, "sites": [["Fe", "2a", 0, 0, 0], ["Ni", "4i", 0.1202, 0, 0.6824], ["Ni", "4i", 0.2254, 0, 0.3254], ["Ni", "4i", 0.3305, 0, 0.0012], ["Pd", "4i", 0.4425, 0, 0.6697]], "relaxed_in": "r²SCAN", "starting_structure": "a calculated one from the Alexandria database"}, "ground_state": {"method": "r²SCAN", "program": "our DFT code", "energy_above_hull_meV_per_atom": 50, "magnetic_order": "ferromagnetic"}, "notes_on_the_results": {"notes": ["Within 1.5 eV of the Fermi level the density of states, per eV and atom and averaged over about 0.1 eV, is highest (2.94) at −1.15 eV. Within 1.5 eV of the Fermi level it is lowest (0.37) at the upper end of that range."]}, "run_times": {"this_property": ["Our DFT code, r²SCAN single point with density of states (9 atoms, 847 k-points, 4,332-point k-mesh for the density of states, spin-polarised): 2.6 min on 16 vCPUs (AMD EPYC)."]}}